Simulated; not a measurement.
{"formula": "RbAsF6", "space_group": "R-3", "property": "band gap under pressure", "method": {"name": "r²SCAN, from cells of slightly less and more volume with the shape and atoms relaxed, at 0 K", "program": "dft", "known_error": "In our tests of r²SCAN on nine mostly stiff crystals without moments, the gap's dE/d ln V was on average 1.0 eV from the measured one and its dE/dP 7 meV per GPa, though a soft crystal's error per GPa can be many times that."}, "notes": ["The remaining notes are on the crystal's structure and ground state.", "The gap of a halide in r²SCAN is typically 25 to 35% too narrow, by our tests."], "values": {"gap_slope_with_pressure_meV_per_GPa": 98.3, "gap_slope_with_log_volume_eV": -1.77, "least_direct_gap_slope_with_log_volume_eV": -1.77, "hydrostatic_bulk_modulus_GPa": 18.1}, "structure": {"cell": {"a": 7.459, "c": 7.481}, "sites": [["Rb", "3a", 0, 0, 0], ["As", "3b", 0, 0, 0.5], ["F", "18f", 0.0612, 0.2126, 0.6357]], "relaxed_in": "r²SCAN", "starting_structure": "a calculated one from the Materials Project"}, "ground_state": {"method": "r²SCAN", "program": "dft", "energy_above_hull_meV_per_atom": 0, "band_gap_eV": 6.65, "magnetic_order": "none"}, "notes_on_the_results": {"notes": ["With 2% less and more volume (steps of 0.02 in ln V), and the shape and atoms relaxed, the pressure changes by +0.39 and −0.33 GPa, which is a bulk modulus of 18.1 GPa. Each 1% of volume changes a by 0.33% and c by 0.33%.", "The r²SCAN gap changes by +38 meV when squeezed and by −33 meV when stretched, so dE/d ln V is −1.77 eV and dE/dP is 98.3 meV per GPa.", "The gap stays direct, so the least direct gap has nearly the same slope."]}, "run_times": {"this_property": ["r²SCAN relaxation in a fixed cell, 7 runs (8 atoms, 320 k-points): from 5 s (1 step) to 12 s (4 steps) on 16 vCPUs (AMD EPYC), summing to 56 s.", "r²SCAN single point with band energies, 3 runs (8 atoms, 81 k-points, bands at 32 k-points): 8 s each on 4 vCPUs (AMD EPYC), summing to 24 s.", "Together these used 17 vCPU-minutes."]}}